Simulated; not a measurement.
{"formula": "KMnSb", "space_group": "P4/nmm", "property": "magnetocrystalline anisotropy and orbital moments", "method": {"name": "r²SCAN with spin–orbit coupling, in the projected form, by second variation", "program": "dft", "known_error": "On insulators with first-row d³ or high-spin d⁵ ions in our tests, it missed the measured anisotropy by up to 0.35 meV per magnetic atom. On eight of those in the DFT code, second variation missed by up to 0.13 meV, which was half of that crystal's measured value, and gave the wrong sign for one with a tiny anisotropy. r²SCAN has no unique form for spins that can tilt. On 60 random magnets with small cells, in the DFT code but with older PAW data and coarser k-meshes, the spin–orbit part in its multicollinear form, which we trust less, differed from the projected form's by a median of 21%, and had the other sign for 6. In the projected form, second variation came within 10% of self-consistent runs for 56 of the 58 of those that had both."}, "notes": ["These values belong to the calculated collinear order, which may well not be the real one, and another order would have others.", "In the calculated order, spins are opposed in all of the Mn–Mn pairs at 3.27 Å and in none at 4.63 Å. The real crystal's pattern can be another.", "None of the insulators with first-row d³ or high-spin d⁵ ions that we set against measurement had a measured anisotropy over 0.3 meV per magnetic atom. Where the calculated one was larger, PBE and r²SCAN have differed by as much as a factor of two or three.", "The anisotropy is for 0 K, and includes the dipolar energy. We haven't tested the orbital moments against measurements.", "The remaining notes are on the crystal's structure and ground state.", "Without a U, the gap in r²SCAN+rVV10 of a compound with moments on an open d shell can be several times too narrow.", "With spin–orbit coupling a gap in r²SCAN+rVV10 is usually too narrow, so it needn't be nearer the real one than the gap without.", "r²SCAN+rVV10 can choose the wrong magnetic order, or give one to a crystal that really has none."], "structure": {"origin_choice": 2, "cell": {"a": 4.626, "c": 8.114}, "sites": [["K", "2c", 0.25, 0.25, 0.3492], ["Mn", "2a", 0.75, 0.25, 0], ["Sb", "2c", 0.25, 0.25, 0.8073]], "relaxed_in": "r²SCAN+rVV10", "starting_structure": "a measured one from the Crystallography Open Database"}, "values": {"anisotropy_constant_MJ_per_m3": 0.79, "anisotropy_energy_meV_per_magnetic_atom": 0.43, "easy_axis": "c", "direction_is_clear_of_the_known_error": true, "orbital_moments_μB": {"spins along c": {"Mn": 0.034}, "spins along a": {"Mn": 0.024}}}, "measured": ["The measured direction of the moments is along c, at 11 K, by neutron diffraction, on a powder (Schucht et al., Zeitschrift für anorganische und allgemeine Chemie, 1999).", "A measured direction is that of the real order, which may not be the calculated one, and can change with temperature."], "ground_state": {"method": "r²SCAN+rVV10", "program": "dft", "energy_above_hull_meV_per_atom": 0, "magnetic_order": "antiferromagnetic"}, "notes_on_the_results": {"notes": ["Spin–orbit coupling is added to the collinear state by second variation. In r²SCAN the spin moments within atomic spheres are Mn ±4.25 μB. Without spin–orbit coupling, and on a rough k-mesh, the gap is about 1.3 eV.", "The easy axis is c. Spins at right angles to it, along a, cost 0.43 meV per magnetic atom more, so K = 0.79 MJ/m³, to within about 0.04 from the k-points and their smearing.", "In meV per magnetic atom, the energy along a less that along c is made of +0.369 from spin–orbit coupling in second variation and +0.058 from the dipolar fields between the atoms (without a sample's shape). Half the change in each element's spin–orbit energy is K +0.000, Mn +0.130, Sb +0.226. That splits what two elements cause together equally between them, and would add up to the first part if second order were exact.", "Orbital moments are means over a site's atoms, projected on orthogonalised (Löwdin) atomic orbitals, in second variation, and positive where parallel to the atom's spin.", "The dipolar part is summed over the spin density of the run without spin–orbit coupling. It leaves out each atom's field on itself, taking an atom to be all the points that lie nearest to it. With touching spheres as the atoms, it would be +0.059 meV per magnetic atom, in place of +0.058.", "In its projected form, r²SCAN sees the spin density only along the direction that is being tested, so a tilt of the spins away from that direction has no exchange field.", "The finest k-mesh has 2,025 points, with a smearing of 0.05 eV. The directions are compared by their free energies at that smearing. The PAW data and the cutoff, of 528 eV, are the defaults of the DFT code."]}, "run_times": {"this_property": ["r²SCAN single point (6 atoms, 75 k-points, spin-polarised): 15 s on 4 vCPUs (Intel Xeon).", "NumPy and SciPy, dipolar sum over the spin density: 5 s on 4 vCPUs (Intel Xeon).", "r²SCAN single point with force-theorem magnetic anisotropy, continued from the converged state, 2 runs (6 atoms, 75 k-points, spin-polarised): 1.7 min (600-point k-mesh for the non-self-consistent bands) and 1.8 min (2,025-point k-mesh for the non-self-consistent bands) on 4 vCPUs (Intel Xeon).", "Together these used 15 vCPU-minutes."]}}